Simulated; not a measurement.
{"formula": "K2ZnCl2F2", "space_group": "I4/mmm", "property": "orbital make-up of the electronic states", "method": {"name": "r²SCAN, with Löwdin's projections of the states", "program": "our DFT code", "known_error": "In our tests on 61 crystals, our DFT code and VASP agreed within 0.05 eV on a centre and 1 point on a share nine times in ten, but another choice of orbitals often changes a share by 10 to 60% of itself, and typically moves a centre by 0.1 eV, or by 0.3 for an early metal's d and 0.7 for a metal's p."}, "notes": ["Our DFT code projects the states on free atoms' orbitals, made orthogonal by Löwdin's method, and our own script averages over energy, so counts and shares are approximate.", "A shell's centre is the mean energy of the middle 80% of its filled states, over all its element's atoms, and its marks are the means around their 10% and 90% points. Its count includes its share of the bonds, so a formally empty shell has one too.", "What a shell has below the lowest energy that is counted, as in the 2s bands of N, O and F, is left out, so its count can be short.", "In our tests against measurement (in arXiv:1505.05245 and arXiv:2007.11150), r²SCAN put the d states of Zn and Cd 1.6 to 3.2 eV too high.", "Energies are from the valence-band top, and states are counted down to −12 eV, or −17 for K 3p and Zn 3d. A shell may have gaps between its marks, so its centre is a mean and needn't be a level. Weight in a distant band can pull a mark far out, and the centre too.", "The shares of the highest filled and the lowest empty state are means over any states that are degenerate with them. Those within 0.3 eV can differ, since a flatter band nearby can outweigh that state.", "The remaining notes are on the crystal's structure and ground state.", "The gap of a halide in r²SCAN is typically 25 to 35% too narrow, by our tests."], "caution": "Some of these results are doubtful; see the notes after them.", "values": {"filled_shells": {"K 3p": {"electrons_per_atom": 6.0, "centre_eV": -10.63, "lower_mark_eV": -10.8, "upper_mark_eV": -10.5}, "Zn 3d": {"electrons_per_atom": 10.0, "centre_eV": -4.01, "lower_mark_eV": -4.7, "upper_mark_eV": -2.1}, "Cl 3p": {"electrons_per_atom": 5.7, "centre_eV": -0.81, "lower_mark_eV": -2.5, "upper_mark_eV": -0.3}, "F 2p": {"electrons_per_atom": 5.8, "centre_eV": -2.31, "lower_mark_eV": -4.4, "upper_mark_eV": -1.0}}, "shares_within_0.3_eV_of_the_valence_band_top_percent": {"Cl 3p": 70, "F 2p": 17, "Zn 3d": 12, "the rest": 2}, "shares_within_0.3_eV_of_the_conduction_band_bottom_percent": {"Cl 3p": 11, "F 2p": 1, "the rest": 88}, "shares_of_the_highest_filled_state_percent": {"Cl 3p": 64, "F 2p": 19, "Zn 3d": 16, "the rest": 1}, "shares_of_the_lowest_empty_state_percent": {"Cl 3p": 10, "the rest": 90}}, "structure": {"cell": {"a": 4.282, "c": 14.925}, "sites": [["K", "4e", 0, 0, 0.3763], ["Zn", "2a", 0, 0, 0], ["Cl", "4e", 0, 0, 0.1585], ["F", "4c", 0, 0.5, 0]], "relaxed_in": "r²SCAN", "starting_structure": "a calculated one, made by putting other elements into a structure from the Materials Project or the Crystallography Open Database and relaxing it with the learned potential PET-OMat"}, "ground_state": {"method": "r²SCAN", "program": "our DFT code", "energy_above_hull_meV_per_atom": 16, "magnetic_order": "none"}, "notes_on_the_results": {"notes": ["The highest energy at which K 3p holds most of the states is −10.45 eV, and the next band begins 5.20 eV above that.", "The rest of the states lies in shells that aren't named, such as most elements' outer s, or in no orbital, as between the atoms. At the conduction-band bottom it is so large that the named shells are a poor description. Most metals' empty p shells aren't projected on, so their neighbours' counts and shares take in part of that weight."]}, "run_times": {"this_property": ["Our DFT code, r²SCAN single point with density of states (7 atoms, 6×6×6 k-mesh, 14×14×14 k-mesh for the density of states): 5 s on 16 vCPUs (AMD EPYC)."]}}